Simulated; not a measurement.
{"formula": "Ti2ZnIn2", "space_group": "Cmmm", "property": "relaxed structure and formation energy", "method": {"name": "r²SCAN", "program": "dft", "known_error": "On alloys and other crystals with few anions or none in our tests, it missed measured formation enthalpies by 0.05 eV per atom and volumes by 1.5% on average. Its competing phases and elements may have used any of our builds. Put on one zero, their energies agreed within 0.13 meV per atom in nine of ten, but about one magnetic run in fifty ended in another state."}, "notes": ["A learned potential took the relaxation's first steps, and DFT finished it. No distortion of lower symmetry was looked for, except any that an order of spins or orbitals brings, so the crystal may be unstable against one.", "The hull is built from a list of measured and predicted phases of these elements, in the same method. Most of those were relaxed by a learned potential and then loosely by DFT, which in a few left the potential's cell as it was.", "In our tests the cohesive energies of 22 transition metals missed by 0.4 eV per atom on average, and a compound carries its elements' errors in proportion.", "The states at the Fermi level are averaged over about 0.1 eV.", "The formation energy is relative to ω-Ti (lower in r²SCAN than its usual form), hcp Zn and tetragonal In.", "Our list of phases has no other structure of this formula, so none was compared.", "r²SCAN can give a metal moments that are too large, or that the real one lacks, and can choose the wrong order."], "values": {"formation_energy_eV_per_atom": -0.182, "energy_above_hull_meV_per_atom": 90, "cohesive_energy_eV_per_atom": 3.31, "band_gap_eV": 0.0, "states_at_fermi_level_per_eV_per_atom": 0.54, "unenhanced_sommerfeld_coefficient_mJ_per_K2_per_mol_of_atoms": 1.27, "density_g_per_cm3": 6.88, "volume_Å3_per_atom": 18.86, "magnetic_order": "antiferromagnetic", "kind_of_order_is_decided_in_this_method": true, "net_moment_μB_per_formula_unit": 0.0, "dimensions_of_bonding": 3, "is_polar": false, "nearest_neighbours_Å": {"Ti–Zn": 2.75, "In–In": 2.96}, "neighbours": {"Ti": "4 Zn at 2.75 Å, 4 Ti (2 at 2.96 and 2 at 3.04 Å) and 4 In at 3.00 Å [cuboctahedron]", "Zn": "8 Ti at 2.75 Å and 4 Zn (2 at 2.96 and 2 at 3.04 Å) [cuboctahedron]", "In": "6 In (2 at 2.96, 2 at 3.04 and 2 at 3.10 Å) and 4 Ti at 3.00 Å"}, "shortest_distances_of_other_pairs_Å": {"Zn–In": 3.88}, "lowest_mixture_of_other_formulas": [{"formula": "Ti2ZnIn", "space_group": "P4/mmm", "share_of_atoms": 0.509, "formation_energy_eV_per_atom": -0.283, "structure_is_from": "Alexandria"}, {"formula": "Ti2In5", "space_group": "P4/mbm", "share_of_atoms": 0.382, "formation_energy_eV_per_atom": -0.251, "structure_is_from": "the Materials Project"}, {"formula": "TiZn2", "space_group": "P6_3/mmc", "share_of_atoms": 0.109, "formation_energy_eV_per_atom": -0.29, "structure_is_from": "the Materials Project"}], "energy_above_that_mixture_meV_per_atom": 90}, "structure": {"cell": {"a": 2.963, "b": 20.965, "c": 3.037}, "sites": [["Ti", "4i", 0, 0.0838, 0], ["Zn", "2c", 0.5, 0, 0.5], ["In", "4j", 0, 0.3148, 0.5]], "relaxed_in": "r²SCAN", "before_relaxation": {"source": "a calculated one from the Alexandria database", "space_group": "Cmmm", "cell": {"a": 2.961, "b": 21.113, "c": 3.045}, "sites": [["Ti", "4i", 0, 0.0837, 0], ["Zn", "2c", 0.5, 0, 0.5], ["In", "4j", 0, 0.3152, 0.5]]}}, "run_times": {"relaxation_and_ground_state": ["The learned potential PET-MAD, first guess at the structure, which DFT may not use (5 atoms): 12 s on 4 vCPUs (AMD EPYC).", "r²SCAN single point, 8 runs (5 atoms): from 10 s (585 k-points, light settings) to 48 s (1,120 k-points, spin-polarised) on 4 vCPUs (Intel Xeon), summing to 3.4 min.", "r²SCAN single point, 11 runs (10 atoms, spin-polarised): from 5 s (320 k-points, light settings) to 16 s (560 k-points) on 16 vCPUs, summing to 1.7 min.", "r²SCAN relaxation, 3 runs (spin-polarised): from 17 s (10 atoms, 270 k-points, 4 steps) to 31 s (10 atoms, 560 k-points, 4 steps) on 16 vCPUs (Intel Xeon), summing to 68 s.", "r²SCAN single point with band energies (10 atoms, 560 k-points, bands at 221 k-points, spin-polarised): 31 s on 16 vCPUs (Intel Xeon).", "Together these used 68 vCPU-minutes."]}}